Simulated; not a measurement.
{"formula": "NbRhGe", "space_group": "F-43m", "property": "self-trapping of a carrier as a small polaron", "of": {"carrier": "electron"}, "method": {"name": "r²SCAN supercell at one k-point, searched from several distortions in PBEsol, with the carrier's self-interaction avoided by taking its energy from an orbital of the distorted, neutral cell and its forces from a run with a twentieth of it", "program": "VASP 6.6.1, with our DFT code for the permittivities", "known_error": "In 34 cases in oxides and halides, of which only three were free holes, it agreed with measurement on whether a carrier traps itself."}, "notes": ["A starting distortion around a single atom was calculated for Nb, and for no other element.", "The remaining notes are on the crystal's structure and ground state.", "In an intermetallic compound, boride, carbide or silicide of a transition metal, the gap in r²SCAN can be too wide as well as too narrow."], "caution": "The crystal's structure or ground state is in some doubt; see the notes after the results.", "values": {"trapping_energy_eV": 0.0}, "structure": {"cell": {"a": 5.94}, "sites": [["Nb", "4a", 0, 0, 0], ["Rh", "4c", 0.25, 0.25, 0.25], ["Ge", "4b", 0.5, 0.5, 0.5]], "relaxed_in": "r²SCAN", "starting_structure": "a guess, made by putting other elements into a known structure and scaling its cell"}, "ground_state": {"method": "r²SCAN", "program": "our DFT code", "energy_above_hull_meV_per_atom": 7, "magnetic_order": "none"}, "notes_on_the_results": {"notes": ["The supercell has 48 atoms, and its images lie 10.3 Å apart. In that cell, at one mean-value k-point, away from Γ, VASP relaxed one starting distortion with PBEsol, in which it never bound the electron, and then that one with r²SCAN. In r²SCAN, at that k-point, the undistorted cell's lowest empty orbital is 87% on Nb and 10% on Rh, counting only what lies within spheres about the atoms, which would miss much of it if it is s-like.", "No self-trapped electron was found. From the likeliest starting structure it spread too far to count as localised in both functionals, even when the forces that it exerts on the atoms were artificially increased. So the trapping energy is given as 0. A large polaron, wider than the cell, isn't ruled out.", "The remaining notes are on the crystal's structure and ground state.", "The crystal lies 7 meV per atom above another structure of this formula, one from the Materials Project in space group Pnma."]}, "run_times": {"this_property": ["Our DFT code, r²SCAN single point (3 atoms, 6×6×6 k-mesh): 5 s on 4 vCPUs (Intel Xeon).", "Our DFT code, r²SCAN DFPT Γ-point phonons, permittivity and Born charges with their ground state (3 atoms, 432 k-points, 1,024-point k-mesh for the density and further k-points of its own for the field's response): 32 s on 4 vCPUs (Intel Xeon)."]}}